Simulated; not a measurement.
{"stack_from_the_bottom_up": "Ru(0001) | about 7.5 F atoms per nm² | RuAl(110)", "subject": "The electrical resistance and the adhesion of a join that holds foreign atoms, such as an etch, a precursor or the air leaves, as at the floor of a via in a chip's wiring.", "series": ["Ru(0001) | about 7.5 F atoms per nm² | another conductor (what changes is that conductor, and with it the match of the lattices)", "About 7.5 foreign atoms per nm² between Ru(0001) and RuAl(110) (what changes is their element)"], "method": {"structure": "Plane-wave PAW r²SCAN in our DFT code, at 0 K, with a smooth cutoff centred on 570 eV and no spin–orbit coupling. The slab has 170 atoms and 98 Å², with vacuum beyond it and a dipole correction. Its crystals share one plane lattice, at which each bulk was relaxed along the normal. Each lead's outer planes keep that bulk's spacing, and the upper ones move as one block. The rest was relaxed with 8 k-points in the plane and 0.2 eV of Gaussian smearing, without spin.", "search": "The learned potentials PET-MAD-XS and PET-MAD proposed forms, in 2,700 relaxations and short anneals. Those varied each crystal's translation and twin, the foreign atoms' places, those of a compound's unlike atoms, and the number of each lead's atoms at its face (by whole formula units), which come from or go to its bulk. The first, independent searches ended 0.00, 0.17, 0.27 and 0.32 J/m² over PET-MAD's lowest, and others went on from their forms, so a lower one may well exist. r²SCAN relaxed 12 forms, and the lowest that kept both leads' crystals whole is given, whose start PET-MAD had put 0.03 J/m² over its own. The faces, their orientation and the repeat were chosen, and the foreign atoms were kept at the join and from forming a gas's molecules, so their loss wasn't tried.", "resistance": "Landauer transmission at zero bias between two semi-infinite perfect crystals, from plane-wave PAW DFT in our DFT code, in r²SCAN, PBEsol and LDA, all on one structure. The junction's potential comes from a slab of 325 atoms, with about 15 Å or more of each crystal, k-points that span 38 Å or more, a Gaussian smearing of 0.1 eV and no search for lower electronic states. Each crystal's potential comes from a bulk run of its own. The plane waves fade out smoothly around 570 eV in r²SCAN, 510 eV in PBEsol and 570 eV in LDA. The conductance per area, G, is averaged over the electrons' energies at 300 K, with the atoms at rest, and is summed over 58 inequivalent k-points in r²SCAN, on a fixed mesh of 14×8. With G₁ and G₂ the perfect crystals' ballistic conductances, the specific resistance is 1/G − (1/G₁ + 1/G₂)/2, a formula that takes the arriving electrons' directions to be randomised. G is both spins' sum, as if they mixed freely in the crystals. 1 fΩ m² is 10⁻¹⁵ Ω m².", "adhesion": "The work of separation is the least that was found for a cut at the join, with the foreign atoms free to take any place on either face, so a fast crack may need more. The leads' atoms only relax after each such move, though that can rebuild a face. None comes from or goes to the bulk on parting, so the faces keep any vacancies of the join. The potentials relaxed 704 partings, and r²SCAN their best 6. Those came from two independent searches, whose works differed by 0.04 J/m² (1.7%). They tried other places for the foreign atoms only in cuts that ran among them or within about a plane of the nearest, though then from any depth, and only relaxed the other cuts. Each half keeps the stack's plane lattice, and was shaken and relaxed by r²SCAN, with no other search for reconstructions. The energies are single points with 18 k-points and 0.15 eV of smearing, extrapolated to none, each with a search for lower electronic states, which tries other magnetic orders in r²SCAN only. PBEsol and RPBE use r²SCAN's structures, scaled evenly to their own mean volume of the two leads."}, "checks_and_errors": {"resistance": "This method missed its lab check. On sharp joins of 27 pairs of elemental metals, the main method differed from the resistances measured in cold, mostly sputtered multilayers by a factor of 1.8 on average, with 16 too high, and several off by over threefold. A magnet counted by a quarter of the sum of its two spins' resistances. Without the 4 pairs that mix most in those samples the mean factor was 1.6. Where two pairs' measurements differ by over 75%, it ordered them rightly 83% of the time. Through a layer of h-BN it was many orders of magnitude under the one measurement, whose transferred sheet may not have been in clean contact. We found no usable measurement for a conducting liner, a residue or a compound's join. As a second code, SIESTA with TBtrans repeated 88 of our smaller junctions in PBEsol, on the same structures and by the same formula. Of those, 53 had a liner or residue, and 81 were drawn at random. It gave no result on 2 more. It hadn't finished 2 more. Our DFT code's whole resistance differed from SIESTA's by a median 1.9%, and by at most 17%.", "adhesion": "Works of adhesion missed our lab check, on 12 similar pairs, nearly all with Cu. Clean cells at 0 K differed from the measurements, most of which were made hot, by 99% of their size on average (10 too high).", "our_tests_of_these_stacks": "In 12 stacks, longer leads with refined k-points moved the resistance by under 4%, but by 9% through graphene. In eight, denser k-points moved the work by under 1%. The structure is far less sure. Nearly tied forms have differed twofold in resistance. In ten such joins a repeat of 1.6 to 2 times the area, with nearly the same amount, changed the resistance by a median 11% and by up to 33%. It changed the work by a median 11% and by up to 43%, except that the weakest join's doubled. Those changes include any misses of the searches. In 12 drawn at random, a search of twice the effort from another seed ended over 0.01 J/m² lower twice and higher twice, by up to 0.09 J/m² (about 4% of a typical work). ", "limits": "A join with foreign atoms is in the lowest form that was found with the conductors' faces free to rearrange, and not as a process would leave it. Leads of one conductor are aligned or twinned, so their clean join has no ordinary grain boundary and little or no resistance, whereas two conductors' has its own. The repeat is too small for wide islands. Semilocal functionals can make an oxide or a halide conduct too well."}, "layers_in_r²SCAN": {"lower Ru": {"crystal": "hcp", "surface_cells": 15, "principal_strains_in_the_plane_percent": [2.0, 0.9], "strain_along_the_normal_percent": -0.8}, "F": {"atoms": {"F": 7}, "atoms_per_nm2": 7.2, "range_of_their_heights_A": 1.63}, "upper RuAl": {"crystal": "CsCl type", "surface_cells": 8, "principal_strains_in_the_plane_percent": [-0.9, -1.9], "strain_along_the_normal_percent": 1.0, "least_angle_between_its_closest_rows_and_those_of_the_crystal_below_deg": 0}, "atoms_added_to_the_lower_and_the_upper_lead's_perfect_face": [0, 8]}, "resistance": {"by_method": {"r²SCAN": {"specific_resistance_fOhm_m2": 1.95, "conductance_per_fOhm_m2": 0.3821, "perfect_crystal's_ballistic_conductance_per_fOhm_m2": {"lower Ru": 1.66, "upper RuAl": 1.35}, "percent_of_channels_reflected": {"lower Ru": 77.0, "upper RuAl": 71.8}, "percent_that_must_reflect_for_want_of_a_channel_at_the_same_wavevector_of_this_cell": {"lower Ru": 19.0, "upper RuAl": 0.0}, "specific_resistance_by_spin_fOhm_m2": {"up": 3.93, "down": 3.86}, "change_in_the_resistance_on_every_other_k_point_percent": 0.0}, "PBEsol": {"specific_resistance_fOhm_m2": 1.88, "conductance_per_fOhm_m2": 0.3922, "perfect_crystal's_ballistic_conductance_per_fOhm_m2": {"lower Ru": 1.66, "upper RuAl": 1.36}, "percent_of_channels_reflected": {"lower Ru": 76.3, "upper RuAl": 71.2}, "percent_that_must_reflect_for_want_of_a_channel_at_the_same_wavevector_of_this_cell": {"lower Ru": 18.0, "upper RuAl": 0.0}, "specific_resistance_by_spin_fOhm_m2": {"up": 3.76, "down": 3.76}, "change_in_the_resistance_on_every_other_k_point_percent": -0.2}, "LDA": {"specific_resistance_fOhm_m2": 1.87, "conductance_per_fOhm_m2": 0.3947, "perfect_crystal's_ballistic_conductance_per_fOhm_m2": {"lower Ru": 1.66, "upper RuAl": 1.36}, "percent_of_channels_reflected": {"lower Ru": 76.2, "upper RuAl": 71.0}, "percent_that_must_reflect_for_want_of_a_channel_at_the_same_wavevector_of_this_cell": {"lower Ru": 18.0, "upper RuAl": 0.0}, "specific_resistance_by_spin_fOhm_m2": {"up": 3.73, "down": 3.73}, "change_in_the_resistance_on_every_other_k_point_percent": -0.2}}, "range_across_methods_as_percent_of_their_mean": 4.3, "what_it_adds_to_a_via_of_10_by_10_nm_in_r²SCAN_ohm": 19.5, "spin": "r²SCAN's resistance is with spin, and with moments of up to 0.4 μB at or near the join. Without spin the same structure has 1.97 fΩ m² (within 1%). PBEsol and LDA lost those moments, which may be an artefact of r²SCAN, so the value without spin is the one to compare across methods.", "r²SCAN_without_spin": {"specific_resistance_fOhm_m2": 1.97, "conductance_per_fOhm_m2": 0.3793, "perfect_crystal's_ballistic_conductance_per_fOhm_m2": {"lower Ru": 1.66, "upper RuAl": 1.35}, "percent_of_channels_reflected": {"lower Ru": 77.2, "upper RuAl": 72.0}, "percent_that_must_reflect_for_want_of_a_channel_at_the_same_wavevector_of_this_cell": {"lower Ru": 19.0, "upper RuAl": 0.0}, "change_in_the_resistance_on_every_other_k_point_percent": 0.1}}, "adhesion": {"the weakest cut": {"work_of_separation_J_m2": {"r²SCAN": 2.65, "PBEsol": 2.74, "RPBE": 1.97}, "F_atoms_on_each_half": {"lower": 4, "upper": 3}, "outer_layers_of_each_relaxed_half_ending_at_its_face": {"lower": "15 Ru / 6 Ru + 5 Al / 4 F", "upper": "8 Al + 8 Ru / 7 Al + 6 Ru / 3 F"}, "work_functions_of_the_parted_faces_in_r²SCAN_eV": {"lower half": 4.99, "upper half": 4.95}}}, "other_low_forms": [{"r²SCAN_energy_over_the_given_form_J_m2": 0.006, "r²SCAN_specific_resistance_fOhm_m2": 1.95}, {"r²SCAN_energy_over_the_given_form_J_m2": 0.016, "r²SCAN_specific_resistance_fOhm_m2": 1.87}], "with_copper_for_comparison": {"Cu(111) | about 7.5 F atoms per nm² | Cu(111)": {"specific_resistance_fOhm_m2": {"r²SCAN": 1.11, "PBEsol": 1.05, "LAK": 1.14}, "work_of_separation_J_m2": {"r²SCAN": 1.47, "PBEsol": 1.47, "RPBE": 0.62}, "notes": ["On parting, 1 Cu of the leads moved by over 1 Å (up to 2.7), and the work includes whatever that rebuilding gains."]}}, "bonds_and_charges_in_r²SCAN": {"F": {"its_atoms": {"F": {"atoms": 7, "mean_bader_charge_e": -0.96, "mean_hirshfeld_moment_muB": 0.0}}, "their_neighbours": {"F-F": {"shortest_A": 2.28}, "F-Al": {"shortest_A": 1.78, "within_2.14_A": {"for_each_atom": 2.0, "mean_A": 1.82}}, "F-Ru": {"shortest_A": 2.59}}, "the_leads'_atoms_that_it_touches_beyond_that_range": {"Al": {"atoms": 8, "mean_bader_charge_e": 2.14, "mean_hirshfeld_moment_muB": 0.0}}}, "the leads' deeper relaxed planes": {"lower Ru": {"Ru": {"atoms": 30, "mean_bader_charge_e": 0.01, "mean_hirshfeld_moment_muB": 0.0}}, "upper RuAl": {"Ru": {"atoms": 16, "mean_bader_charge_e": -2.31, "mean_hirshfeld_moment_muB": -0.02}, "Al": {"atoms": 16, "mean_bader_charge_e": 2.1, "mean_hirshfeld_moment_muB": 0.0}}}, "net_bader_charge_e_per_nm2": {"F": -6.9}}, "notes": ["From the bottom up, the repeat's layers of atoms around the F are 15 Ru / 6 F + 6 Ru + 5 Al (over 1.2 Å) / 7 Al + 6 Ru + 1 F / 8 Al + 8 Ru, with 2.4, 2.0 and 2.1 Å between their mean heights. The plane there that the fewest bonds between the leads' atoms cross has 50% as many as in the lower crystal, counting a bond as fading from 2.72 to 3.04 Å.", "On parting, 2 Al of the leads moved by over 1 Å (up to 3.0), and the work includes whatever that rebuilding gains.", "In PBEsol and LDA: some or all of the moments that the run started with faded.", "The largest moment between the leads is 0.4 μB in r²SCAN, 0.0 μB in PBEsol and 0.0 μB in LDA.", "r²SCAN found moments of up to 0.3 μB in the stack and 1.1 μB in the upper half, counting the slab's far faces.", "RPBE found moments of up to 0.7 μB in the upper half, counting the slab's far faces."], "structure": {"about": "The relaxed slab. Its first 30 atoms and its next 32 are perfect crystal, which the lower and the upper lead continue.", "cell_A": [[7.231, 0.0, 0.0], [2.4955, 13.5281, 0.0], [0.0, 0.0, 35.0]], "atoms_A": [["Ru", -0.001, 0.002, 8.614], ["Ru", 2.576, 0.904, 8.614], ["Ru", 5.153, 1.805, 8.614], ["Ru", 0.499, 2.707, 8.614], ["Ru", 3.075, 3.609, 8.614], ["Ru", 5.652, 4.511, 8.614], ["Ru", 0.998, 5.413, 8.614], ["Ru", 3.574, 6.315, 8.614], ["Ru", 6.151, 7.217, 8.614], ["Ru", 1.497, 8.118, 8.614], ["Ru", 4.073, 9.02, 8.614], ["Ru", 6.65, 9.922, 8.614], ["Ru", 1.996, 10.824, 8.614], ["Ru", 4.573, 11.726, 8.614], ["Ru", 7.149, 12.628, 8.614], ["Ru", 8.702, 12.324, 6.5], ["Ru", 4.048, 13.226, 6.5], ["Ru", 4.129, 0.6, 6.5], ["Ru", 6.705, 1.501, 6.5], ["Ru", 2.051, 2.403, 6.5], ["Ru", 4.628, 3.305, 6.5], ["Ru", 7.204, 4.207, 6.5], ["Ru", 2.55, 5.109, 6.5], ["Ru", 5.127, 6.011, 6.5], ["Ru", 7.704, 6.913, 6.5], ["Ru", 3.049, 7.815, 6.5], ["Ru", 5.626, 8.716, 6.5], ["Ru", 8.203, 9.618, 6.5], ["Ru", 3.548, 10.52, 6.5], ["Ru", 6.125, 11.422, 6.5], ["Ru", 0.609, 0.436, 25.765], ["Ru", 7.903, 10.583, 25.765], ["Ru", 5.472, 7.201, 25.765], ["Ru", 3.04, 3.819, 25.765], ["Ru", 5.44, 2.128, 25.765], ["Ru", 5.504, 12.274, 25.765], ["Ru", 3.072, 8.892, 25.765], ["Ru", 7.871, 5.51, 25.765], ["Al", 7.919, 13.119, 25.765], ["Al", 5.488, 9.737, 25.765], ["Al", 3.056, 6.355, 25.765], ["Al", 0.624, 2.973, 25.765], ["Al", 3.024, 1.282, 25.765], ["Al", 3.088, 11.428, 25.765], ["Al", 7.887, 8.046, 25.765], ["Al", 5.456, 4.664, 25.765], ["Ru", 9.119, 12.274, 27.896], ["Ru", 6.688, 8.892, 27.896], ["Ru", 4.256, 5.51, 27.896], ["Ru", 1.824, 2.128, 27.896], ["Ru", 4.224, 0.436, 27.896], ["Ru", 4.288, 10.583, 27.896], ["Ru", 1.856, 7.201, 27.896], ["Ru", 6.656, 3.819, 27.896], ["Al", 6.704, 11.428, 27.896], ["Al", 4.272, 8.046, 27.896], ["Al", 1.84, 4.664, 27.896], ["Al", 6.64, 1.282, 27.896], ["Al", 4.304, 13.119, 27.896], ["Al", 1.872, 9.737, 27.896], ["Al", 6.672, 6.355, 27.896], ["Al", 4.24, 2.973, 27.896], ["Ru", 8.725, 12.291, 14.949], ["Ru", 4.063, 13.196, 15.028], ["Ru", 4.112, 0.592, 14.946], ["Ru", 6.71, 1.544, 14.959], ["Ru", 2.031, 2.451, 15.009], ["Ru", 4.579, 3.301, 14.964], ["Ru", 7.149, 4.207, 14.941], ["Ru", 2.546, 5.139, 14.971], ["Ru", 5.141, 6.057, 14.946], ["Ru", 7.689, 6.982, 14.876], ["Ru", 3.059, 7.872, 14.888], ["Ru", 5.647, 8.699, 14.831], ["Ru", 8.207, 9.601, 14.889], ["Ru", 3.578, 10.491, 14.866], ["Ru", 6.131, 11.436, 14.962], ["Ru", 0.009, 0.015, 12.872], ["Ru", 2.561, 0.918, 12.894], ["Ru", 5.149, 1.803, 12.85], ["Ru", 0.507, 2.701, 12.848], ["Ru", 3.059, 3.604, 12.835], ["Ru", 5.625, 4.509, 12.858], ["Ru", 8.221, 5.419, 12.873], ["Ru", 3.577, 6.319, 12.874], ["Ru", 6.157, 7.194, 12.808], ["Ru", 1.5, 8.115, 12.849], ["Ru", 4.076, 9.011, 12.806], ["Ru", 6.656, 9.937, 12.842], ["Ru", 1.995, 10.833, 12.85], ["Ru", 4.592, 11.748, 12.842], ["Ru", 7.153, 12.632, 12.854], ["Ru", 8.705, 12.337, 10.732], ["Ru", 4.046, 13.235, 10.74], ["Ru", 4.122, 0.602, 10.73], ["Ru", 6.703, 1.503, 10.726], ["Ru", 2.047, 2.4, 10.718], ["Ru", 4.619, 3.304, 10.729], ["Ru", 7.196, 4.203, 10.73], ["Ru", 2.55, 5.108, 10.734], ["Ru", 5.12, 6.002, 10.725], ["Ru", 7.715, 6.905, 10.725], ["Ru", 3.044, 7.801, 10.725], ["Ru", 5.636, 8.719, 10.725], ["Ru", 8.209, 9.619, 10.722], ["Ru", 3.553, 10.538, 10.728], ["Ru", 6.13, 11.436, 10.731], ["Ru", 4.118, 0.403, 19.269], ["Ru", 6.712, 1.416, 19.247], ["Ru", 6.865, 3.981, 19.326], ["Ru", 0.478, 2.626, 17.196], ["Ru", 5.144, 1.696, 17.051], ["Ru", 1.874, 2.157, 19.351], ["Ru", 2.589, 0.93, 17.118], ["Ru", 7.158, 12.71, 17.05], ["Al", 6.677, 11.469, 19.573], ["Al", 4.168, 13.142, 19.276], ["Al", 5.207, 9.833, 16.951], ["Al", 4.375, 2.881, 19.346], ["Al", 5.569, 4.355, 17.103], ["Al", 2.08, 4.671, 19.453], ["Al", 3.65, 6.17, 17.057], ["Al", 8.864, 9.562, 19.556], ["Ru", 3.112, 3.792, 21.499], ["Ru", 0.584, 0.438, 21.429], ["Ru", 7.864, 10.585, 21.534], ["Ru", 5.453, 7.201, 21.449], ["Ru", 7.912, 5.524, 21.435], ["Ru", 5.484, 2.132, 21.454], ["Ru", 5.407, 12.284, 21.463], ["Ru", 3.059, 8.859, 21.428], ["Al", 0.669, 2.976, 21.545], ["Al", 7.87, 13.139, 21.543], ["Al", 5.461, 9.74, 21.576], ["Al", 3.071, 6.315, 21.511], ["Al", 5.504, 4.67, 21.601], ["Al", 3.036, 1.279, 21.544], ["Al", 3.037, 11.408, 21.43], ["Al", 7.868, 8.029, 21.671], ["Ru", 1.83, 2.122, 23.644], ["Ru", 9.119, 12.276, 23.635], ["Ru", 6.67, 8.897, 23.674], ["Ru", 4.265, 5.512, 23.66], ["Ru", 6.672, 3.809, 23.657], ["Ru", 4.227, 0.441, 23.646], ["Ru", 4.252, 10.595, 23.628], ["Ru", 1.878, 7.187, 23.661], ["Al", 6.648, 1.276, 23.625], ["Al", 6.666, 11.434, 23.648], ["Al", 4.28, 8.051, 23.642], ["Al", 1.86, 4.662, 23.627], ["Al", 4.251, 2.975, 23.659], ["Al", 4.291, 13.123, 23.656], ["Al", 1.862, 9.728, 23.652], ["Al", 6.687, 6.357, 23.626], ["F", 3.938, 10.545, 17.993], ["F", 8.859, 9.66, 17.751], ["F", 2.933, 7.623, 17.87], ["F", 5.185, 8.459, 18.132], ["F", 7.6, 8.27, 19.23], ["Al", 6.844, 6.592, 19.354], ["Ru", 3.021, 3.577, 17.239], ["Ru", 7.209, 0.086, 17.068], ["Al", 0.964, 5.123, 16.99], ["F", 7.576, 6.677, 17.597], ["Al", 4.042, 7.815, 19.401], ["Ru", 4.549, 5.355, 19.296], ["F", 6.398, 10.478, 18.117], ["Al", 2.429, 11.112, 17.075], ["Ru", 8.952, 12.38, 19.333]]}, "run_times": ["r²SCAN relaxation of a bulk crystal, in our DFT code (2 atoms): 9 s on 8 vCPUs (AMD EPYC).", "r²SCAN relaxation of a bulk crystal, in our DFT code (2 atoms): 9 s on 16 vCPUs (AMD EPYC).", "r²SCAN relaxation of the bulk crystals on their common plane lattice, in our DFT code (2 atoms): 101 s on 16 vCPUs (Intel Xeon 6975P-C).", "search for the stack's forms with the learned potentials PET-MAD-XS and PET-MAD, 7 runs (156 to 170 atoms): 2,020 to 6,054 s each on 16 vCPUs (AMD EPYC, Intel Xeon).", "r²SCAN relaxation of the stack, in our DFT code, 9 runs (170 to 172 atoms): 30 to 53 s each on one H100.", "r²SCAN single point of a strained bulk crystal, in our DFT code, 2 runs (2 atoms): 100 to 103 s each on 16 vCPUs (AMD EPYC, Intel Xeon).", "r²SCAN relaxation of the stack, in our DFT code, 4 runs (168 to 171 atoms): 327 to 566 s each on 32 vCPUs (AMD EPYC, Intel Xeon).", "r²SCAN single point, in our DFT code, 6 runs (80 to 170 atoms): 58 to 204 s each on one H100.", "search for the weakest cut with the learned potentials PET-MAD-XS and PET-MAD, 2 runs (170 atoms): 470 to 481 s each on 16 vCPUs (AMD EPYC).", "r²SCAN relaxation of one of the parted halves, in our DFT code, 12 runs (80 to 90 atoms): 289 to 1,851 s each on 16 vCPUs (AMD EPYC, Intel Xeon).", "r²SCAN single point, in our DFT code, in which at least one calculation stopped for want of memory: 583 s on 16 vCPUs (AMD EPYC 9R45).", "PBEsol relaxation of a bulk crystal, in our DFT code (2 atoms): 10 s on 8 vCPUs (AMD EPYC).", "PBEsol relaxation of a bulk crystal, in our DFT code (2 atoms): 8 s on 16 vCPUs (AMD EPYC).", "PBEsol single point, in our DFT code, in which at least one calculation stopped for want of memory: 203 s on 16 vCPUs (AMD EPYC 9R45).", "PBEsol single point, in our DFT code, 3 runs (80 to 170 atoms): 27 to 38 s each on one H100.", "RPBE relaxation of a bulk crystal, in our DFT code (2 atoms): 11 s on 8 vCPUs (AMD EPYC).", "RPBE relaxation of a bulk crystal, in our DFT code (2 atoms): 13 s on 16 vCPUs (AMD EPYC).", "RPBE single point, in our DFT code, in which at least one calculation stopped for want of memory: 594 s on 16 vCPUs (Intel Xeon).", "RPBE single point, in our DFT code, 3 runs (80 to 170 atoms): 20 to 38 s each on one H100.", "r²SCAN single point, in our DFT code (80 atoms): 2,933 s on 16 vCPUs (AMD EPYC).", "r²SCAN relaxation of one of the parted halves, in our DFT code (80 atoms): 25 s on one H100.", "r²SCAN transmission in our DFT code, 4 runs (325 atoms): 291 to 1,471 s each on one H100.", "PBEsol transmission in our DFT code (325 atoms): 534 s on one H100.", "LDA transmission in our DFT code (325 atoms): 663 s on one H100."]}